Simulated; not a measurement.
{"film": "amorphous In–Zn oxide (In:Zn = 1:5)", "defect": "one or two trapped holes", "series": "Trapped holes in amorphous In–Zn oxide (In:Zn = 1:5), from site to site", "method": "Plane-wave PAW DFT in our DFT code, at the one k-point (¼, ¼, ¼) and at the film's own fixed lattice. r²SCAN found the structures, with the middle of a smooth cutoff at 330 eV in the searches and then at 540 eV. HSE06, DD-PBE0 and HISS are single points at those structures, at 510 eV. DD-PBE0 has 1/ε∞ = 0.253 of exact exchange, by the film's calculated ε∞, and HISS is a double range-separated hybrid. An even number of electrons was relaxed without spin, and then tested for a lower magnetic state in r²SCAN, but not in the hybrids. \"HSE06, relaxed\" is no single point, but has each structure converged again in HSE06. At each charge DFT relaxed starting structures about the site. Where a first round of those gave a form of the wanted sort, with an even number of electrons, a learned potential proposed more. The lowest form of that sort was taken, which needn't be the lowest in the cell. Where hops were searched, it then settled, step by step, into any lower minimum that it reaches with its charge kept, either over less than 0.2 eV or, if that minimum is no hop away, by a way no higher than its lowest hop. The film wasn't annealed about it. No atom comes or goes, and charge 0 is the perfect film. At +2 two O are bonded, as a peroxide. The first starts lay within about 3.5 Å of the chosen O, and were followed wherever they relaxed to. At +1 one hole is trapped, within 4.2 Å of the chosen O, and may lie on other atoms. A single hole counts as trapped if two atoms have at least 0.45 of its spin in r²SCAN, by Hirshfeld's moments. r²SCAN tends to spread a hole, and to distort the film too little about it. It may find none where a hybrid would, and the hybrids' single points may bind one too weakly. That, or a missed form, would make the correlation energy U too low. So a hole was also relaxed in HSE06 directly, with the metals pushed back from one O near the defect, and the spin set there. It began from r²SCAN's lowest minimum, or from the form with no hole, and r²SCAN's starts may include its result. In \"HSE06, relaxed\", levels and comparisons between sites take the lower of the two forms, unless that hole went over 4.2 Å away. Where it's over 0.1 eV the lower, those comparisons leave out the other methods' values that involve this charge, as a film's means always do. They leave out those values in every method where HSE06's hole didn't stay at the defect, and r²SCAN's lies over 0.2 eV above one that spread or went elsewhere. A formation energy has the Fermi level at the same method's conduction edge and has Kumagai and Oba's correction for a charge's images. A level (q/q′) is the Fermi level at which those charges' lowest forms tie. Unless they say otherwise, levels are counted from the same method's conduction edge in the perfect cell, with its atoms at rest, so a positive one is in the band. The valence edge is that cell's highest filled level, and a level under it means that the holes would rather be in the band. Two charges' forms may lie at different places, and what is calculated from both then includes the energy of that move. The edges are from a 2×2×2 mesh through Γ. Electrons that spread over more than a quarter of the atoms are the band's, and give no value. Atoms' charges and spins, lengths and harmonic wavenumbers are r²SCAN's, the last with all but the defect's own atoms held. A free energy adds the ideal gases, those atoms' modes and an O₂'s spin states, less the chosen O's three modes for each O of the film that those atoms include or replace, and no other change in the film's vibrations or edges. To see whether the glass itself had relaxed, each of r²SCAN's forms was undone and relaxed, which can miss a gain. A form one hop away wasn't, and may include one. It's the end of a hop that was recorded, and others may end lower. In, Ga and Zn count as bonded to O, F or N within 2.65, 2.35 and 2.5 Å, and to Cl within 0.35 more. Two anions are bonded within 2.1 Å, or 2.3 with Cl. A metal's count of O leaves out an added O₂. Its bond to O is broken or made if it passes that length by 0.15 Å on both sides. Coordinates are in Å from the middle of the defect's anions, or from the O that has most of a lone hole, as are a form's distances to the chosen site and to other forms. The film's change leaves out any atom that is added or taken out, with its bonds.", "film's_making": "The film is modelled by 6 cubic, periodic and stoichiometric cells of 150 atoms, with no surface and no hydrogen of their own. A learned potential cooled each from a melt, at 30 K/ps from 1,900 to 700 K, at no pressure. Most compositions were cooled more slowly, but those like this one then tend to crystallise. 2 more of this film's cells were dropped for beginning to crystallise. r²SCAN relaxed the cells to zero pressure, though a cube keeps a shear stress of about 1 GPa, and aged them: it put a vacancy (neutral, and +2) or a proton at each O, or a hydride beside each metal atom, relaxed, undid that and relaxed again, and kept any form that was over 0.04 eV lower with no O–O or metal–metal bond. A wider search can still find lower ones. A sputtered or ALD film isn't made so, and its structure may differ.", "known_errors": "At 30 sites of ten such defects in three compositions, r²SCAN's search was repeated with up to twice the starts and other random shakes. Of their 55 forms, 51 kept their energy within 0.05 eV. The other four differed by 0.3 to 0.5 eV (20 to 35% of r²SCAN's mean gap), two each way, so a search can miss a lower form. In cells four times as large, relaxed again in r²SCAN at the lower cutoff and with no new search, 55 formation energies moved by 0.13 eV, and 39 levels by 0.12 (root mean squares; both about 9% of that gap). Those of charged added O, of two holes and of two trapped electrons moved by up to 0.5. One lone hole spread further there. At the same structures, 16 r²SCAN levels differed in VASP by 0.04 eV, and 47 formation energies by 0.08 (root mean squares; 3 and 6% of that gap). From each method's conduction edge, 27 two-electron levels of added O, and of N, F or Cl in an O's place, lay on average 0.60 eV higher in r²SCAN than in the RPA with G₀W₀'s edge, and 0.42 higher in HSE06 (20 and 14% of G₀W₀'s gap). DD-PBE0's and HISS's differed from the RPA's by 2 and 4% of it (root mean squares).", "lab_check": "No energy or level of this defect in an amorphous film was compared with a measurement, so those and their trends with composition are unchecked. We found no sound measured energy of a peroxide of In, Ga or Zn. In crystals, the enthalpies of making Li₂O₂, SrO₂ and BaO₂ from their metals' oxides and O₂ were compared with measured ones, at 298 K and with r²SCAN's harmonic modes. HSE06's were too high by 0.29 eV for each added O (a root mean square; 49% of their size), which misses our bar of 0.2 eV, DD-PBE0's by 49%, HISS's by 41% and r²SCAN's by 27%. HSE06's changes between metals were off by 17% of the measured changes, within our bar of 50%. In crystalline β-Ga₂O₃ a spin resonance is put down to a hole that traps itself on one O, though that is disputed. r²SCAN's search found none there, which is a miss. HSE06's direct relaxation was added after that, and so doesn't count, but traps one, with its level 0.14 eV (3% of the gap) over the valence edge. HSE06's gap of amorphous InGaZnO₄ is 21% under measured ones, and DD-PBE0's and HISS's are 8 to 9% over.", "cell": {"atoms": "In12 Zn60 O78", "side_Å": 12.24, "film's_density_g/cm³": 5.92}, "site": "cell 3, site 104, an O that was chosen for having the largest share of its cell's highest filled level in r²SCAN", "that_O_in_the_perfect_film": {"its_metals_(and_how_many_O_each_has)": "Zn at 1.93 Å (4 O), Zn at 1.94 Å (4 O), Zn at 1.97 Å (4 O), Zn at 2.49 Å (5 O)", "Bader_charge_e": -1.26, "electron's_potential_energy_over_the_mean_at_O_eV": 0.68, "atoms_within_3.5_Å_of_it_xyz": "O 0.00 0.00 0.00; Zn -0.78 0.95 -1.49; Zn -1.76 -0.26 0.77; Zn 1.17 1.39 0.75; Zn 0.01 -2.49 0.08; O -1.23 -0.05 2.63; O 0.54 -2.32 -1.78; O -0.27 2.69 1.30; O -2.18 -0.42 -2.04; O 0.64 1.08 -2.77; O -2.09 -2.26 0.50; Zn 0.78 -0.80 -2.98; O 2.83 0.50 1.52; Zn 0.10 -1.42 2.95; O 1.09 -2.68 1.74; O 1.87 2.76 -0.59"}, "cell's_gap_eV": {"r²SCAN": 0.87, "HSE06": 1.99, "DD-PBE0": 2.71, "HISS": 2.87, "HSE06, relaxed": 2.01}, "calculated_static_permittivity_in_the_correction": 12.1, "charges": [{"charge": "+2", "starting_structures": "48", "it_is": "a peroxide ion", "bonds": ["O–O at 1.516 Å"], "its_anions": [{"atom": "O", "its_metals_(and_how_many_O_each_has)": "Zn at 2.00 Å (4 O), Zn at 2.00 Å (4 O), Zn at 2.08 Å (4 O)", "Bader_charge_e": -0.73}, {"atom": "O", "its_metals_(and_how_many_O_each_has)": "Zn at 2.09 Å (5 O), Zn at 2.14 Å (4 O), Zn at 2.41 Å (4 O)", "Bader_charge_e": -0.68}], "from_the_chosen_site_Å": 1.82, "film's_change": {"furthest_move": "O by 1.09 Å", "move_over_0.5_Å": "2 O", "bonds_broken": "1 Zn–O"}, "atoms_within_3.5_Å_xyz": "O 0.16 -0.64 -0.38; O -0.16 0.64 0.38; Zn 2.06 -0.25 0.09; Zn -1.36 -1.93 0.16; Zn -0.40 -0.46 -2.29; Zn -0.62 0.21 2.38; Zn -1.39 1.89 -0.84; O -0.72 -1.77 1.98; O 2.38 1.15 -1.16; O -3.00 -0.86 -0.25; O -1.72 0.97 -2.53; Zn 1.26 2.74 -1.38", "its_own_atoms'_wavenumbers_cm⁻¹": [795, 450, 441, 343, 232, 208], "formation_energy_eV": {"r²SCAN": 2.16, "HSE06": 2.5, "DD-PBE0": 3.13, "HISS": 3.27, "HSE06, relaxed": 2.51}, "of_which_the_images'_correction_in_r²SCAN_eV": 0.52}, {"charge": "+1", "starting_structures": "11", "atoms_with_at_least_0.1_of_the_hole's_spin": [{"atom": "O", "its_metals_(and_how_many_O_each_has)": "Zn at 1.91 Å (4 O), Zn at 1.93 Å (4 O), Zn at 1.94 Å (4 O)", "Bader_charge_e": -1.12, "spin": 0.26}, {"atom": "O", "its_metals_(and_how_many_O_each_has)": "Zn at 1.99 Å (5 O), Zn at 2.01 Å (4 O), Zn at 2.12 Å (4 O), Zn at 2.15 Å (5 O)", "Bader_charge_e": -1.15, "spin": 0.22, "from_the_first_Å": 2.77}, {"atom": "O", "its_metals_(and_how_many_O_each_has)": "Zn at 1.99 Å (5 O), Zn at 2.02 Å (5 O), Zn at 2.09 Å (4 O), Zn at 2.19 Å (5 O), In at 2.19 Å (6 O)", "Bader_charge_e": -1.24, "spin": 0.12, "from_the_first_Å": 5.19}], "from_the_chosen_site_Å": 0.28, "film's_change": {"furthest_move": "O by 0.28 Å"}, "atoms_within_3.5_Å_xyz": "O 0.00 0.00 0.00; Zn -0.74 0.77 -1.58; Zn 1.31 1.20 0.77; Zn -1.70 -0.56 0.74; O -0.19 2.43 1.32; O -1.16 -0.36 2.59; Zn 0.02 -2.96 0.09; O -2.09 -0.66 -2.04; O 0.72 0.83 -2.79; O 0.59 -2.55 -1.72; O 1.94 2.52 -0.60; O 2.89 0.24 1.49; O -1.99 -2.55 0.47; Zn 0.84 -1.06 -2.98; Zn 0.17 -1.72 2.94; O -3.38 0.51 0.34", "formation_energy_eV": {"r²SCAN": 0.96, "HSE06": 1.7, "DD-PBE0": 2.04, "HISS": 2.32, "HSE06, relaxed": 1.47}, "of_which_the_images'_correction_in_r²SCAN_eV": 0.11, "the_hole_as_it_relaxed_in_HSE06_directly,_with_that_method's_lengths_and_spins": {"atoms_with_at_least_0.1_of_the_hole's_spin": [{"atom": "O", "its_metals_(and_how_many_O_each_has)": "Zn at 1.93 Å (4 O), Zn at 1.95 Å (4 O), Zn at 1.96 Å (4 O)", "spin": 0.5}, {"atom": "O", "its_metals_(and_how_many_O_each_has)": "Zn at 1.99 Å (5 O), Zn at 2.03 Å (4 O), Zn at 2.08 Å (4 O)", "spin": 0.44, "from_the_first_Å": 2.35}], "from_the_chosen_site_Å": 0.4, "from_the_other_charges'_forms_Å": {"+2": 1.4}, "film's_change": {"furthest_move": "O by 0.40 Å", "bonds_broken": "1 Zn–O"}, "formation_energy_eV": {"HSE06, relaxed": 1.47}}}], "between_the_charges'_forms_in_r²SCAN_Å": {"+2 and +1": 1.6}, "levels_from_the_conduction_edge_eV": {"(+2/0)": {"r²SCAN": -1.08, "HSE06": -1.25, "DD-PBE0": -1.57, "HISS": -1.64, "HSE06, relaxed": -1.26}, "(+2/+1)": {"r²SCAN": -1.2, "HSE06": -0.8, "DD-PBE0": -1.09, "HISS": -0.95, "HSE06, relaxed": -1.05}, "(+1/0)": {"r²SCAN": -0.96, "HSE06": -1.7, "DD-PBE0": -2.04, "HISS": -2.32, "HSE06, relaxed": -1.47}}, "those_levels_over_the_valence_edge_eV": {"(+2/0)": {"r²SCAN": -0.21, "HSE06": 0.74, "DD-PBE0": 1.14, "HISS": 1.23, "HSE06, relaxed": 0.75}, "(+2/+1)": {"r²SCAN": -0.33, "HSE06": 1.18, "DD-PBE0": 1.62, "HISS": 1.92, "HSE06, relaxed": 0.97}, "(+1/0)": {"r²SCAN": -0.09, "HSE06": 0.29, "DD-PBE0": 0.66, "HISS": 0.55, "HSE06, relaxed": 0.54}}, "correlation_energy_U,_the_second_electron's_level_less_the_first's_eV": {"r²SCAN": 0.24, "HSE06": -0.89, "DD-PBE0": -0.96, "HISS": -1.37, "HSE06, relaxed": -0.42}, "notes": ["In r²SCAN the level (+2/0) is under the valence edge, so that charge's holes would rather be in the band.", "In r²SCAN the level (+2/+1) is under the valence edge, so that charge's holes would rather be in the band.", "In r²SCAN the level (+1/0) is under the valence edge, so that charge's holes would rather be in the band."], "note_on_the_runs": "A run of rough relaxations has up to four, with the time of all and the steps of the longest.", "run_times": ["rough r²SCAN relaxations of a search, in our DFT code, 27 runs (150 atoms): 36 to 749 s each on 4 vCPUs (AMD EPYC, Intel Xeon).", "relaxations with a learned potential, and not DFT (150 atoms): 4 s on one shared H100.", "r²SCAN relaxation and single point, in our DFT code, 3 runs (150 atoms): 117 to 690 s each on 8 vCPUs (AMD EPYC, Intel Xeon).", "single points in HSE06, DD-PBE0, HISS, with the search for lower states, in our DFT code, 3 runs (150 atoms): 37 to 113 s each on one H100.", "HSE06 relaxation and single point, in our DFT code, 4 runs (150 atoms): 21 to 48 s each on one H100.", "r²SCAN force constants by finite differences, in our DFT code, 2 runs (150 atoms): 595 to 626 s each on 8 vCPUs (Intel Xeon).", "single points in r²SCAN, HSE06, DD-PBE0, HISS, with the search for lower states, in our DFT code (150 atoms): 119 s on one H100.", "single points in HSE06, with the search for lower states, in our DFT code (150 atoms): 34 s on one H100."]}